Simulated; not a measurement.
{"formula": "Cu2GeS3", "space_group": "Cc", "property": "the elastic constants, and the bulk, shear and Young's moduli", "method": {"name": "small strains, starting from the crystal as relaxed in r²SCAN+D3", "program": "our DFT code", "run_in": "r²SCAN+D3", "as_run": ["Our DFT code strained the relaxed crystal, in r²SCAN+D3."], "in_general": "The cell is strained slightly along each independent direction, its atoms are relaxed, and the elastic constants are read from the stresses, in the ground state's own method and magnetic order. The moduli are Hill's means for a dense polycrystal at 0 K. They say how a perfect crystal gives at first, and nothing of when it yields or breaks. Our DFT code, VASP or ABINIT gives the forces and stresses, and our own scripts fit the constants to them. Outside our DFT code they also relax the atoms, and they correct VASP's stress for its cutoff."}, "notes": ["Our DFT code strained the relaxed crystal, in r²SCAN+D3."], "structure": {"cell": {"a": 6.385, "b": 11.151, "c": 6.402, "beta": 109.02}, "sites": [["Cu", "4a", 0, 0.0849, 0], ["Cu", "4a", 0.0033, 0.2527, 0.4995], ["Ge", "4a", 0.0196, 0.4126, 0.0189], ["S", "4a", 0.3789, 0.0823, 0.1331], ["S", "4a", 0.3798, 0.2474, 0.626], ["S", "4a", 0.3843, 0.4155, 0.1243]], "relaxed_in": "r²SCAN+D3", "starting_structure": "a calculated one from the Materials Project"}, "values": {"bulk_modulus_in_GPa": 86, "shear_modulus_in_GPa": 37, "Young's_modulus_in_GPa": 98}, "notes_on_the_results": {"notes": ["Elastic constants in GPa (atoms relaxed under strains of about 1%, x along a and y in the plane of a and b): C₁₁ = 150, C₁₂ = 60.6, C₁₃ = 51.5, C₂₂ = 151, C₂₃ = 52.1, C₃₃ = 149, C₄₄ = 30.9, C₅₅ = 31.8, C₆₆ = 42.9, C₁₅ = 13.9, C₂₅ = −13.8, C₃₅ = 0.9, C₄₆ = −12.6.", "A polycrystal, by Hill's mean: bulk modulus 86.4 GPa, shear modulus 37.3 GPa, Young's modulus 97.8 GPa, Poisson's ratio 0.31."]}, "run_times": {"this_calculation": ["Our DFT code, r²SCAN+D3 relaxation in a fixed cell for the elastic constants, 9 runs (12 atoms, 294 k-points): from 16 s (2 steps) to 2.1 min (5 steps) on 16 vCPUs, summing to 8.1 min."]}}